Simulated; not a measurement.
{"formula": "NaMn(SeO4)2", "space_group": "C2/m", "property": "lattice thermal conductivity", "of": {"temperature_K": 300}, "method": {"name": "harmonic phonons by finite displacements in r²SCAN", "program": "Our DFT code for the forces and phonopy 4.13 for the interpolation, with our own scripts for the force constants and sums", "known_error": "In our tests of r²SCAN, 11 of 136 crystals with a measured structure had an imaginary mode, and in 7 crystals whose lowest mode was at 20i to 73i cm⁻¹, VASP's lay within 9 cm⁻¹ of it."}, "notes": ["Its magnetic state has less symmetry than its space group, as has any distortion that comes with it, which can split modes, and where it makes two kinds of one named point, the softer is listed.", "Wavevectors q are in the reciprocal axes of the conventional cell.", "The remaining notes are on the crystal's structure and ground state.", "r²SCAN can choose the wrong magnetic order, or give one to a crystal that really has none."], "caution": "Some of these results are doubtful; see the notes after them.", "structure": {"cell": {"a": 7.973, "b": 5.529, "c": 7.171, "beta": 94.07}, "sites": [["Na", "2a", 0, 0, 0], ["Mn", "2c", 0, 0, 0.5], ["Se", "4i", 0.3683, 0, 0.7292], ["O", "4i", 0.2345, 0, 0.5375], ["O", "4i", 0.2853, 0, 0.9267], ["O", "8j", 0.0137, 0.2556, 0.2893]], "relaxed_in": "r²SCAN", "starting_structure": "a calculated one, made by putting other elements into a structure from the Materials Project or the Crystallography Open Database and relaxing it with the learned potential PET-OMat"}, "values": {"conductivity_W_per_m_K": null}, "ground_state": {"method": "r²SCAN", "program": "our DFT code", "energy_above_hull_meV_per_atom": 54, "magnetic_order": "antiferromagnetic"}, "notes_on_the_results": {"notes": ["No conductivity was calculated, since the Boltzmann equation needs every phonon to be real.", "There are imaginary modes at 3 of the 8 wavevectors that were calculated. The lowest calculated mode is 87i cm⁻¹ at q = (0, 0, 1/2). It has 68% of its kinetic energy on O and 30% on Se, and moves the atoms mostly along b. O moves furthest. So the crystal would distort at 0 K, unless zero-point motion prevents it. Heat can make such a structure stable, which harmonic phonons can't show.", "The remaining notes are on the crystal's structure and ground state.", "Without a U, the gap in r²SCAN of a compound with moments on an open d shell can be several times too narrow."]}, "run_times": {"this_property": ["Our DFT code, r²SCAN single point, 178 runs (spin-polarised): from 11 s (24 atoms, 96 k-points) to 1.9 min (48 atoms, 48 k-points) on 16 vCPUs, summing to 94 min.", "Our DFT code, PBEsol+U single point, 4 runs (24 atoms, spin-polarised): from 8 s (16 k-points, light settings) to 62 s (32 k-points) on 4 vCPUs, summing to 2.4 min.", "Our DFT code, PBEsol+U single point (24 atoms, 120 k-points, spin-polarised): 17 s on 16 vCPUs (AMD EPYC).", "Our DFT code, PBEsol+U search for the lowest filling of the orbitals, 2 runs (24 atoms, spin-polarised, light settings): 6 s (8 k-points) and 23 s (12 k-points) on 4 vCPUs.", "Our DFT code, PBEsol+U relaxation (24 atoms, 32 k-points, spin-polarised, 13 steps): 24 s on 16 vCPUs (AMD EPYC).", "Our DFT code, PBEsol+U single point with band energies, 3 runs (24 atoms, 120 k-points, spin-polarised): from 20 s (bands at 15 k-points) to 32 s (bands at 138 k-points) on 16 vCPUs (AMD EPYC), summing to 74 s.", "Our DFT code, PBEsol+U DFPT permittivity and Born charges with their ground state (24 atoms, 60 k-points, further k-points of its own for the field's response, spin-polarised): 39 s on 16 vCPUs (AMD EPYC).", "phonopy, phonon spectrum and thermal properties from given force constants (12 atoms): 6 s on 4 vCPUs (AMD EPYC).", "phonopy, phonon density of states from given force constants (12 atoms): 3 s on 4 vCPUs (AMD EPYC).", "Together these used 26 vCPU-hours."]}}